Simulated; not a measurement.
{"formula": "TiPd6Cu", "space_group": "P4/mmm", "property": "orbital make-up of the electronic states", "method": {"name": "r²SCAN, with Löwdin's projections of the states", "program": "our DFT code", "known_error": "In our tests on 61 crystals, our DFT code and VASP agreed within 0.05 eV on a centre and 1 point on a share nine times in ten, but another choice of orbitals often changes a share by 10 to 60% of itself, and typically moves a centre by 0.1 eV, or by 0.3 for an early metal's d and 0.7 for a metal's p."}, "notes": ["Our DFT code projects the states on free atoms' orbitals, made orthogonal by Löwdin's method, and our own script averages over energy, so counts and shares are approximate.", "A shell's centre is the mean energy of the middle 80% of its filled states, over all its element's atoms, and its marks are the means around their 10% and 90% points. Its count includes its share of the bonds, so a formally empty shell has one too.", "Energies are from the Fermi level, and states are counted down to −12 eV, or −17 for Ti 3d. A shell may have gaps between its marks, so its centre is a mean and needn't be a level. Weight in a distant band can pull a mark far out, and the centre too.", "Densities of states are of both spins, and are converged to about 5%, except beside narrow peaks and in dips. Those at the Fermi level are averaged over about 0.1 eV, so beside a steep edge they take in its tail.", "The rest of the states lies in shells that aren't named, such as most elements' outer s, or in no orbital, as between the atoms. Most metals' empty p shells aren't projected on, so their neighbours' counts and shares take in part of that weight."], "values": {"filled_shells": {"Ti 3d": {"electrons_per_atom": 2.6, "centre_eV": -2.57, "lower_mark_eV": -4.8, "upper_mark_eV": -0.5}, "Pd 4d": {"electrons_per_atom": 9.3, "centre_eV": -2.87, "lower_mark_eV": -4.8, "upper_mark_eV": -0.8}, "Cu 3d": {"electrons_per_atom": 9.8, "centre_eV": -2.08, "lower_mark_eV": -3.7, "upper_mark_eV": -1.0}}, "states_at_the_fermi_level_per_eV_per_atom": 0.77, "mean_states_per_eV_per_atom_in_ranges_from_the_fermi_level": {"−1.5 to 0 eV": 1.39, "−0.3 to 0 eV": 0.99, "0 to 0.3 eV": 0.64, "0 to 1.5 eV": 0.63}, "shares_at_the_fermi_level_percent": {"Pd 4d": 72, "Ti 3d": 10, "Cu 3d": 4, "the rest": 14}, "states_at_the_fermi_level_per_eV_per_atom_of_its_element": {"Ti 3d": 0.63, "Pd 4d": 0.73, "Cu 3d": 0.27}}, "structure": {"cell": {"a": 5.495, "c": 3.837}, "sites": [["Ti", "1a", 0, 0, 0], ["Pd", "2f", 0, 0.5, 0], ["Pd", "4k", 0.2495, 0.2495, 0.5], ["Cu", "1c", 0.5, 0.5, 0]], "relaxed_in": "r²SCAN", "starting_structure": "a calculated one from the Alexandria database"}, "ground_state": {"method": "r²SCAN", "program": "our DFT code", "energy_above_hull_meV_per_atom": 19, "magnetic_order": "none"}, "notes_on_the_results": {"notes": ["Within 1.5 eV of the Fermi level the density of states, per eV and atom and averaged over about 0.1 eV, is highest (1.97) at the lower end of that range. Within 1.5 eV of the Fermi level it is lowest (0.23) at +0.60 eV."]}, "run_times": {"this_property": ["Our DFT code, r²SCAN single point with density of states (8 atoms, 441 k-points, 2,448-point k-mesh for the density of states): 57 s on 4 vCPUs (AMD EPYC)."]}}